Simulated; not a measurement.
{"formula": "MnNiRuGa", "space_group": "F-43m", "property": "relaxed structure and formation energy", "method": {"name": "r²SCAN", "program": "dft", "known_error": "On magnetic metals in our tests, it missed measured formation enthalpies by 0.08 eV per atom and volumes by 2% on average. Its competing phases and elements may have used any of our builds. Put on one zero, their energies agreed within 0.13 meV per atom in nine of ten, but about one magnetic run in fifty ended in another state."}, "notes": ["A learned potential took the relaxation's first steps, and DFT finished it. No distortion of lower symmetry was looked for, except any that an order of spins or orbitals brings, so the crystal may be unstable against one.", "The hull is built from a list of measured and predicted phases of these elements, in the same method. Most of those were relaxed by a learned potential and then loosely by DFT, which in a few left the potential's cell as it was.", "In our tests the cohesive energies of 22 transition metals missed by 0.4 eV per atom on average, and a compound carries its elements' errors in proportion.", "The states at the Fermi level are averaged over about 0.1 eV.", "Our list of phases has no other structure of this formula, so none was compared.", "r²SCAN can give a metal moments that are too large, or that the real one lacks, and can choose the wrong order."], "values": {"formation_energy_eV_per_atom": -0.342, "energy_above_hull_meV_per_atom": 22, "cohesive_energy_eV_per_atom": 4.6, "band_gap_eV": 0.0, "states_at_fermi_level_per_eV_per_atom": 0.3, "unenhanced_sommerfeld_coefficient_mJ_per_K2_per_mol_of_atoms": 0.7, "density_g_per_cm3": 9.25, "volume_Å3_per_atom": 12.76, "magnetic_order": "ferromagnetic", "kind_of_order_is_decided_in_this_method": true, "net_moment_μB_per_formula_unit": 4.12, "dimensions_of_bonding": 3, "is_polar": false, "nearest_neighbours_Å": {"Mn–Ni": 2.55, "Mn–Ru": 2.55, "Ni–Ga": 2.55}, "neighbours": {"Mn": "4 Ni at 2.55 Å, 4 Ru at 2.55 Å and 6 Ga at 2.94 Å", "Ni": "4 Ga at 2.55 Å, 4 Mn at 2.55 Å and 6 Ru at 2.94 Å", "Ru": "4 Mn at 2.55 Å, 4 Ga at 2.55 Å and 6 Ni at 2.94 Å", "Ga": "4 Ni at 2.55 Å, 4 Ru at 2.55 Å and 6 Mn at 2.94 Å"}, "lowest_mixture_of_other_formulas": [{"formula": "Ni2MnGa", "space_group": "I4/mmm", "share_of_atoms": 0.5, "formation_energy_eV_per_atom": -0.391, "structure_is_from": "the Materials Project"}, {"formula": "Ru2MnGa", "space_group": "Fm-3m", "share_of_atoms": 0.5, "formation_energy_eV_per_atom": -0.337, "structure_is_from": "the Materials Project"}], "energy_above_that_mixture_meV_per_atom": 22}, "structure": {"cell": {"a": 5.889}, "sites": [["Mn", "4a", 0, 0, 0], ["Ni", "4c", 0.25, 0.25, 0.25], ["Ru", "4d", 0.75, 0.75, 0.75], ["Ga", "4b", 0.5, 0.5, 0.5]], "relaxed_in": "r²SCAN", "before_relaxation": {"source": "a calculated one from the Alexandria database", "space_group": "F-43m", "cell": {"a": 5.924}, "sites": [["Mn", "4a", 0, 0, 0], ["Ni", "4c", 0.25, 0.25, 0.25], ["Ru", "4d", 0.75, 0.75, 0.75], ["Ga", "4b", 0.5, 0.5, 0.5]]}}, "notes_on_the_results": {"notes": ["The formation energy is relative to antiferromagnetic δ-Mn (lower in r²SCAN than its usual form), ferromagnetic fcc Ni, hcp Ru and α-Ga.", "Its electrons could fill whole bands, but these overlap the next by at least 0.71 eV."]}, "run_times": {"relaxation_and_ground_state": ["The learned potential PET-OMat, first guess at the structure, which DFT may not use (4 atoms): 8 s on 4 vCPUs (AMD EPYC).", "r²SCAN single point, 9 runs (spin-polarised): from 5 s (4 atoms, 9×9×9 k-mesh, light settings) to 37 s (16 atoms, 216 k-points, light settings) on 4 vCPUs (AMD EPYC), summing to 2.0 min.", "r²SCAN single point, 2 runs (16 atoms, spin-polarised): 9 s (256 k-points, light settings) and 56 s (1,024 k-points) on 16 vCPUs (AMD EPYC).", "r²SCAN relaxation (4 atoms, 9×9×9 k-mesh, spin-polarised, 5 steps): 8 s on 4 vCPUs (AMD EPYC).", "r²SCAN relaxation, 3 runs (spin-polarised): from 13 s (4 atoms, 16×16×16 k-mesh, 4 steps) to 16 s (16 atoms, 196 k-points, 4 steps) on 16 vCPUs (AMD EPYC), summing to 42 s.", "r²SCAN single point with band energies, 2 runs (4 atoms, 16×16×16 k-mesh, spin-polarised): 14 s (bands at 145 k-points) and 18 s (bands at 34 k-points) on 4 vCPUs (AMD EPYC).", "Together these used 40 vCPU-minutes."]}}